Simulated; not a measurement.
{"formula": "GaP", "space_group": "F-43m", "property": "a dopant's or impurity's charge states, levels and formation energy", "of": {"defect": "interstitial C"}, "series": ["Guests between the atoms in GaP (F-43m)", "C between the atoms in different crystals"], "results": {"r²SCAN": {"method": {"name": "r²SCAN supercell at one k-point, searched from several starting structures in PBEsol, corrected for its size, and set against HSE06's band edges, with the energies of the states that are stable or nearly so from a larger supercell of 128 atoms", "program": "VASP 6.6.1 for the supercells and the alignment of the band edges, and our DFT code for the host's permittivities, gap in HSE06 and competing phases, with our own scripts for the search, the relaxations and the size correction", "known_error": "As it's run here, against 10 measured levels of interstitials (all in Si or Ge), this method was 0.08 eV off on average, or 7% of the gap (18% at worst), where guessing mid-gap is 27% off. Any that it didn't find in the gap (2) count as at its edge. That passed our mark. The tests of the method as it's run here weren't blind: the calculation, and our rules for which values count, were refined after results on those cases had been seen, though nothing was fitted to them. Formation energies were checked only for 8 interstitial 3d metals in Si, and were 0.43 eV (16%) from measured ones on average, and mostly too low.", "formation_energies": "They are VASP's, all raised by 0.05 eV, which is our DFT code's difference from it on single points at a charge of 0, each with its own elements. That is because VASP's PAW files here are lighter."}, "values": {"host_band_gap_in_HSE06_eV": 2.26, "stable_charges": [1, 0, -1, -2], "transition_levels": [{"charges": "+1/0", "above_valence_band_eV": 0.94, "below_conduction_band_eV": 1.32}, {"charges": "0/-1", "above_valence_band_eV": 1.47, "below_conduction_band_eV": 0.79}, {"charges": "-1/-2", "above_valence_band_eV": 2.21, "below_conduction_band_eV": 0.05}], "formation_energy_with_fermi_level_at_valence_band_top_eV": {"+2": 3.84, "+1": 3.78, "0": 4.72, "-1": 6.19, "-2": 8.39}, "formation_energy_with_fermi_level_in_mid_gap_eV": 4.72, "growth_for_these_energies": {"favours_the_defect": "most", "chemical_potentials_from_elements_at_0_K_eV": {"C": 0.0}, "in_equilibrium_with": ["elemental C"]}, "unpaired_electrons": {"+1": 1, "0": null, "-1": 1, "-2": 0}, "capture_of_a_carrier": {"charge_before": 1, "captures": "electron", "zero_phonon_line_eV": 1.32, "relaxation_energy_eV": 0.79, "mean_phonon_energy_meV": null, "huang_rhys_factor": null, "classical_barrier_to_nonradiative_capture_eV": null, "emission_peak_if_radiative_eV": 0.53, "emission_width_at_300_K_eV": null}}, "bader_charges": {"method": "Bader's partition of r²SCAN's density in our DFT code, on VASP's structures and spins, in units of e. They are usually much smaller than formal charges.", "by_the_cell's_charge": {"+1": {"guest": -1.84, "nearest_neighbours": [{"element": "Ga", "count": 1, "mean_charge": 0.97, "in_the_perfect_crystal": 0.92}, {"element": "P", "count": 2, "mean_charge": 0.14, "in_the_perfect_crystal": -0.92}]}, "0": {"guest": -1.61, "nearest_neighbours": [{"element": "Ga", "count": 2, "mean_charge": 1.06, "in_the_perfect_crystal": 0.92}, {"element": "P", "count": 1, "mean_charge": 0.33, "in_the_perfect_crystal": -0.92}]}, "−1": {"guest": -1.56, "nearest_neighbours": [{"element": "Ga", "count": 2, "mean_charge": 1.05, "in_the_perfect_crystal": 0.92}, {"element": "P", "count": 1, "mean_charge": 0.06, "in_the_perfect_crystal": -0.92}]}, "−2": {"guest": -1.72, "nearest_neighbours": [{"element": "Ga", "count": 3, "mean_charge": 1.03, "in_the_perfect_crystal": 0.92}, {"element": "P", "count": 1, "mean_charge": -0.09, "in_the_perfect_crystal": -0.92}]}}}, "second_code": {"method": "Our DFT code repeated the stable states in r²SCAN as single points on VASP's structures and spins, with its own PAW files and its own energies of the elements. It then searched each for a lower electronic state, with the spin free and the atoms held. The structures, the band edges, any change in a larger supercell and any hydrogen-like estimate are taken from the first calculation, so those aren't checked.", "levels_above_valence_band": {"(+1/0)": {"VASP_eV": 0.94, "dft_eV": 0.95, "difference_as_percent_of_the_gap": 0.3}, "(0/−1)": {"VASP_eV": 1.47, "dft_eV": 1.44, "difference_as_percent_of_the_gap": -1.1}, "(−1/−2)": {"VASP_eV": 2.21, "dft_eV": 2.18, "difference_as_percent_of_the_gap": -1.4}}, "formation_energy_from_the_elements_in_mid_gap": {"VASP_eV": 4.67, "dft_eV": 4.72, "difference_as_percent": 1.0}, "search_by_charge": {"+1": "It found no state more than 0.05 eV lower.", "0": "It found no state more than 0.05 eV lower.", "−1": "It found no state more than 0.05 eV lower.", "−2": "It found no state more than 0.05 eV lower."}}, "g0w0": {"method": "Our DFT code ran G₀W₀ from r²SCAN, without spin–orbit coupling, on the host's own cell, with a k-mesh of 4×4×4, and on the defect's closed shells, with the supercell's 54 sites and one k-point. A closed shell's quasiparticle gives the level with the atoms held, and our own code corrects that for the cell's size, taking its charge as a point. VASP's energy of the relaxation that follows is added where an electron leaves, and subtracted where one arrives. A level that takes several electrons at once is the mean of its steps. These levels weren't converged in the cell's size or checked against measurements, and a d or f level can depend strongly on the functional from which G₀W₀ starts.", "host's_gap_eV": 2.4, "levels": {"(−1/−2)": {"r²SCAN's_level_as_percent_of_HSE06's_gap": 98, "G₀W₀'s_level_above_its_valence_band_eV": 2.31, "as_percent_of_its_gap": 96, "steps": [{"from_charge": -2, "to_charge": -1, "G₀W₀'s_level_with_the_atoms_held_eV": 1.66, "r²SCAN's_relaxation_energy_eV": 0.43, "further_fall_to_the_orientation_as_found_eV": 0.23, "note": "That relaxation is to the final state as relaxed again from its copy nearest the initial structure. The further fall is probably an artefact of this supercell and its k-point. It enters the level as a relaxation does, since the larger supercell's change counts from the orientation as found.", "change_in_a_larger_supercell_eV": -0.01}]}}}}, "HSE06": {"method": {"name": "HSE06 supercell at one k-point, with the atoms relaxed from where r²SCAN left them after a search in PBEsol, and corrected for its size, with r²SCAN's changes of energy in a larger supercell of 128 atoms", "program": "Our DFT code, after the semilocal runs in VASP 6.6.1, with our own scripts for the search, the relaxations and the size correction", "known_error": "As it's run here, against 9 measured levels of interstitials (all in Si or Ge), this method was 0.13 eV off on average, or 12% of the gap (28% at worst), where guessing mid-gap is 26% off. Any that it didn't find in the gap (2) count as at its edge. That missed our pass mark, since it lacked over a fifth of the levels. It gave no value for 1 more. The tests of the method as it's run here weren't blind: the calculation, and our rules for which values count, were refined after results on those cases had been seen, though nothing was fitted to them."}, "values": {"host_band_gap_eV": 2.26, "stable_charges": [1, 0, -1, -2], "transition_levels": [{"charges": "+1/0", "above_valence_band_eV": 0.96, "below_conduction_band_eV": 1.3}, {"charges": "0/-1", "above_valence_band_eV": 1.51, "below_conduction_band_eV": 0.75}, {"charges": "-1/-2", "above_valence_band_eV": 2.03, "below_conduction_band_eV": 0.23}], "capture_of_a_carrier": {"charge_before": 1, "captures": "electron", "zero_phonon_line_eV": 1.3, "relaxation_energy_eV": 0.17, "mean_phonon_energy_meV": 42, "huang_rhys_factor": null, "classical_barrier_to_nonradiative_capture_eV": 1.94, "emission_peak_if_radiative_eV": 1.13, "emission_width_at_300_K_eV": 0.24}}}, "DD-RSH-CAM": {"method": {"name": "DD-RSH-CAM supercell at one k-point, with the atoms relaxed from where r²SCAN left them after a search in PBEsol, and corrected for its size, with r²SCAN's changes of energy in a larger supercell of 128 atoms", "program": "Our DFT code, after the semilocal runs in VASP 6.6.1, with our own scripts for the search, the relaxations and the size correction", "known_error": "As it's run here, against 9 measured levels of interstitials (all in Si or Ge), this method was 0.23 eV off on average, or 20% of the gap (54% at worst), and mostly too high, where guessing mid-gap is 26% off. Any that it didn't find in the gap (2) count as at its edge. That missed our pass mark, since it lacked over a fifth of the levels. It gave no value for 1 more. The tests of the method as it's run here weren't blind: the calculation, and our rules for which values count, were refined after results on those cases had been seen, though nothing was fitted to them."}, "values": {"host_band_gap_eV": 2.31, "stable_charges": [1, 0, -1, -2], "transition_levels": [{"charges": "+1/0", "above_valence_band_eV": 1.03, "below_conduction_band_eV": 1.28}, {"charges": "0/-1", "above_valence_band_eV": 1.59, "below_conduction_band_eV": 0.72}, {"charges": "-1/-2", "above_valence_band_eV": 1.94, "below_conduction_band_eV": 0.37}], "capture_of_a_carrier": {"charge_before": 1, "captures": "electron", "zero_phonon_line_eV": 1.28, "relaxation_energy_eV": 0.21, "mean_phonon_energy_meV": 37, "huang_rhys_factor": 5.7, "classical_barrier_to_nonradiative_capture_eV": 1.37, "emission_peak_if_radiative_eV": 1.07, "emission_width_at_300_K_eV": 0.26}}}}, "agreement": "The functionals r²SCAN, HSE06 and DD-RSH-CAM agree that this defect can turn positive (a donor level) or negative (an acceptor level), and that it is stable at a charge of +1, 0, −1 and −2. A level counts here however deep it is, and needn't dope the crystal. Of the levels that can be compared, (−1/−2) differs most: r²SCAN, HSE06 and DD-RSH-CAM put it 98%, 90% and 84% of the way up their gaps, and differ by 14% of the gap. These results aren't independent: the hybrids start from r²SCAN's structures and spins, or from each other's, and try no other charge, and r²SCAN takes HSE06's band edges. At a charge of 0 their spins differ, with a net moment of 2 μB in r²SCAN, 0 μB in HSE06 and 0 μB in DD-RSH-CAM.", "formation_energy_from_the_elements_in_mid_gap": {"about": "The guest comes from its element at 0 K, and any atom that it replaces returns to its own, so no compound limits their chemical potentials. The Fermi level is in the middle of HSE06's gap, and each method has its own lowest charge there. The elements have r²SCAN's structures and magnetic orders in each method, but for weak moments and moves worth under 0.05 eV, and any change that r²SCAN found in a larger supercell is added in each. Unless it's noted otherwise, the r²SCAN and rev-vdW-DF2 values are VASP's, shifted by our DFT code's difference from it on single points in r²SCAN. The HSE06 value comes from the same code and supercells as its levels, with no dispersion forces. The rev-vdW-DF2 value comes from single points in VASP on r²SCAN's structures and spins, at each charge within 0.5 eV of the lowest in r²SCAN. HSE06's and rev-vdW-DF2's formation energies haven't been checked against measurements.", "r²SCAN": {"program": "VASP, shifted towards our DFT code", "charge": 0, "energy_eV": 4.72}, "HSE06": {"program": "our DFT code", "charge": 0, "energy_eV": 4.89, "by_charge_with_fermi_level_at_valence_band_top_eV": {"+1": 3.93, "0": 4.89, "−1": 6.41, "−2": 8.44}}, "rev-vdW-DF2": {"program": "VASP, shifted towards our DFT code", "charge": 0, "energy_eV": 4.76}, "agreement": {"on_the_sign": "they agree", "spread_eV": 0.17, "spread_as_percent_of_the_mean_size": 4}}, "explaining_quantities": {"about": "These are for the first supercell, and the charges that came out stable, except those whose energy is only an estimate. Each functional relaxes from the last one's structure, and stops once it's predicted to gain under 8 meV more (16 in r²SCAN, after its first step), so distances may be a few hundredths of an Å off its own minimum, or still the last one's. One k-point can split bonds that should be equal, by as much as 6% for a soft centre in a narrow gap, and so a splitting of that size doesn't show a real distortion. A guest's move off its site may be false too. Orbitals are Kohn–Sham ones at the supercell's one k-point, which misses the band edges, and count from that functional's own valence-band top with no correction for the cell's charge, so they aren't transition levels. The nearest atoms needn't all be bonded.", "host_band_edges_on_r²SCAN's_structure_with_the_mean_potentials_aligned": {"r²SCAN": {"valence_band_top_eV": 0.0, "conduction_band_bottom_eV": 1.85}, "HSE06": {"valence_band_top_eV": -0.25, "conduction_band_bottom_eV": 2.01}}, "host_static_permittivity_in_r²SCAN_principal_values": [11.4, 11.4, 11.4], "r²SCAN": {"moments_and_shares": "within VASP's atomic spheres", "by_charge": {"+1": {"nearest_atoms_Å": {"P": [1.75, 1.75], "Ga": [1.91, 3.26]}, "largest_move_of_a_host_atom_Å": 0.86, "the_cell's_moment_μB": 1, "moment_on_the_guest_μB": 0.36, "highest_filled_orbital": {"eV": -0.11, "percent_on_the_guest": 31}, "lowest_empty_orbital": {"eV": 1.18, "percent_on_the_guest": 41}}, "0": {"is_settled": false, "nearest_atoms_Å": {"P": [1.69], "Ga": [1.94, 2.0, 3.17]}, "largest_move_of_a_host_atom_Å": 0.85, "the_cell's_moment_μB": 2, "moment_on_the_guest_μB": 0.45, "highest_filled_orbital": {"eV": 0.37, "percent_on_the_guest": 20}, "lowest_empty_orbital": {"eV": 1.39, "percent_on_the_guest": 10}}, "-1": {"nearest_atoms_Å": {"P": [1.75], "Ga": [1.91, 1.96, 3.12]}, "largest_move_of_a_host_atom_Å": 0.95, "the_cell's_moment_μB": 1, "moment_on_the_guest_μB": 0.37, "highest_filled_orbital": {"eV": 0.8, "percent_on_the_guest": 18}, "lowest_empty_orbital": {"eV": 2.09, "percent_on_the_guest": 32}}, "-2": {"nearest_atoms_Å": {"P": [1.79], "Ga": [2.0, 2.01, 2.03]}, "largest_move_of_a_host_atom_Å": 1.59, "the_cell's_moment_μB": 0, "highest_filled_orbital": {"eV": 0.94, "percent_on_the_guest": 6}, "lowest_empty_orbital": {"eV": 2.34, "percent_on_the_guest": 0}}}}, "HSE06": {"moments_and_shares": "Hirshfeld's and Voronoi's, in our DFT code", "by_charge": {"+1": {"nearest_atoms_Å": {"P": [1.75, 1.75], "Ga": [1.91, 3.26]}, "largest_move_of_a_host_atom_Å": 0.85, "the_cell's_moment_μB": 1, "moment_on_the_guest_μB": 0.48, "highest_filled_orbital": {"eV": -0.11, "percent_on_the_guest": 29}, "lowest_empty_orbital": {"eV": 1.6, "percent_on_the_guest": 41}}, "0": {"nearest_atoms_Å": {"P": [1.75, 1.75], "Ga": [1.9, 2.95]}, "largest_move_of_a_host_atom_Å": 0.73, "the_cell's_moment_μB": 0, "highest_filled_orbital": {"eV": 0.6, "percent_on_the_guest": 38}, "lowest_empty_orbital": {"eV": 2.32, "percent_on_the_guest": 6}}, "-1": {"nearest_atoms_Å": {"P": [1.74], "Ga": [1.91, 1.95, 3.12]}, "largest_move_of_a_host_atom_Å": 0.99, "the_cell's_moment_μB": 1, "moment_on_the_guest_μB": 0.53, "highest_filled_orbital": {"eV": 0.78, "percent_on_the_guest": 20}, "lowest_empty_orbital": {"eV": 2.54, "percent_on_the_guest": 32}}, "-2": {"nearest_atoms_Å": {"P": [1.79], "Ga": [1.99, 2.01, 2.02]}, "largest_move_of_a_host_atom_Å": 1.58, "the_cell's_moment_μB": 0, "highest_filled_orbital": {"eV": 0.98, "percent_on_the_guest": 7}, "lowest_empty_orbital": {"eV": 2.79, "percent_on_the_guest": 0}}}}, "DD-RSH-CAM": {"moments_and_shares": "Hirshfeld's and Voronoi's, in our DFT code", "by_charge": {"+1": {"nearest_atoms_Å": {"P": [1.75, 1.75], "Ga": [1.91, 3.26]}, "largest_move_of_a_host_atom_Å": 0.86, "the_cell's_moment_μB": 1, "moment_on_the_guest_μB": 0.48, "highest_filled_orbital": {"eV": -0.09, "percent_on_the_guest": 28}, "lowest_empty_orbital": {"eV": 1.78, "percent_on_the_guest": 39}}, "0": {"nearest_atoms_Å": {"P": [1.75, 1.75], "Ga": [1.9, 2.94]}, "largest_move_of_a_host_atom_Å": 0.73, "the_cell's_moment_μB": 0, "highest_filled_orbital": {"eV": 0.59, "percent_on_the_guest": 36}, "lowest_empty_orbital": {"eV": 2.4, "percent_on_the_guest": 6}}, "-1": {"nearest_atoms_Å": {"P": [1.74], "Ga": [1.91, 1.95, 3.11]}, "largest_move_of_a_host_atom_Å": 1.0, "the_cell's_moment_μB": 1, "moment_on_the_guest_μB": 0.53, "highest_filled_orbital": {"eV": 0.83, "percent_on_the_guest": 20}, "lowest_empty_orbital": {"eV": 2.69, "percent_on_the_guest": 24}}, "-2": {"nearest_atoms_Å": {"P": [1.79], "Ga": [1.99, 2.01, 2.02]}, "largest_move_of_a_host_atom_Å": 1.59, "the_cell's_moment_μB": 0, "highest_filled_orbital": {"eV": 0.95, "percent_on_the_guest": 7}, "lowest_empty_orbital": {"eV": 2.86, "percent_on_the_guest": 0}}}}}, "structure": {"host": {"relaxed_in": "r²SCAN", "relaxed_by": "our DFT code", "cell": {"a": 5.452}, "sites": [["Ga", "4a", 0, 0, 0], ["P", "4c", 0.25, 0.25, 0.25]], "starting_structure": "a measured one from the Crystallography Open Database"}, "defect_in_r²SCAN": {"supercell_vectors_Å": [[-8.178, 0.0, 8.178], [0.0, 8.178, 8.178], [-8.178, 8.178, 0.0]], "the_16_nearest_atoms_from_the_guest_by_charge_Å": {"+1": [["P", -1.17, -0.55, 1.18], ["P", 1.18, -0.55, -1.17], ["Ga", 0.0, 1.91, -0.01], ["Ga", -2.73, -1.77, -0.07], ["Ga", -0.07, -1.77, -2.73], ["Ga", 0.08, -1.77, 2.74], ["Ga", 2.74, -1.77, 0.08], ["P", 1.49, 2.68, 1.49], ["P", -1.49, 2.68, -1.5], ["P", -1.4, -3.16, -1.4], ["P", 1.4, -3.16, 1.4], ["Ga", -2.6, 1.03, 2.6], ["Ga", 2.6, 1.03, -2.6], ["Ga", 2.71, 1.06, 2.72], ["Ga", -2.72, 1.05, -2.72], ["P", -4.05, -0.32, -1.36]], "0, not settled": [["P", 1.62, -0.22, -0.41], ["Ga", -0.65, 1.33, 1.25], ["Ga", -0.72, -1.27, -1.36], ["Ga", 2.47, -1.46, 1.35], ["P", -1.9, 0.0, 2.66], ["P", -1.87, 2.76, -0.12], ["Ga", 2.48, 1.54, -1.62], ["P", -1.94, -2.74, -0.05], ["P", -1.91, 0.07, -2.85], ["Ga", -3.28, -1.35, 1.3], ["P", 0.82, 2.69, 2.59], ["P", 0.9, -2.67, 2.6], ["Ga", -3.26, 1.43, -1.47], ["P", 0.82, -2.62, -2.72], ["P", 0.9, 2.76, -2.82], ["Ga", -0.48, -1.32, 3.98]], "-1": [["P", 0.38, -1.62, -0.55], ["Ga", -1.33, 0.58, 1.24], ["Ga", 1.25, 0.76, -1.3], ["Ga", 1.36, -2.49, 1.3], ["Ga", -1.49, -2.48, -1.48], ["P", -0.02, 1.87, 2.67], ["P", -2.77, 1.83, -0.09], ["P", 2.75, 1.94, -0.02], ["P", -0.08, 1.9, -2.83], ["Ga", 1.35, 3.26, 1.35], ["P", 2.64, -0.95, 2.59], ["P", 2.61, -0.8, -2.69], ["Ga", -1.45, 3.24, -1.45], ["P", -2.7, -0.84, 2.6], ["P", -2.75, -0.96, -2.78], ["Ga", 1.31, 0.45, 3.98]], "-2": [["P", 0.13, 1.24, -1.28], ["Ga", 1.48, -0.95, 0.95], ["Ga", -0.99, 1.28, 1.2], ["Ga", -1.02, -1.2, -1.28], ["Ga", 2.15, 1.88, -1.84], ["P", 0.36, -2.41, 2.44], ["P", -2.4, -2.62, -0.07], ["P", -2.39, 0.11, 2.63], ["P", -2.33, 2.84, -0.12], ["P", -2.4, 0.08, -2.83], ["P", 0.35, -2.51, -2.81], ["P", 0.35, 2.83, 2.52], ["P", 3.04, 0.2, 2.46], ["P", 3.05, -2.45, -0.18], ["Ga", -3.76, -1.24, 1.27], ["Ga", -0.76, 1.43, -3.89]]}}}, "notes": {"on all the methods": ["Charges from +4 to −2 were calculated, in a supercell of 54 atoms whose images lie 11.6 Å apart. There, at one mean-value k-point, away from Γ, VASP relaxed 120 defect structures with PBEsol, and then, with r²SCAN, the best at each charge that the defect held. A relaxation stops, often at its first step in the second functional, once it is predicted to gain under 4 meV more in the first or 8 meV in the second (16 after its first step), and that gain is counted. One that runs out of steps may have up to 50 meV left. The size correction (after Kumagai and Oba) uses a static permittivity of 11.4. Of the structures in PBEsol, 60 began from random places, at charges of +2, +1, 0, −1 and −2. Where PBEsol left other forms near the best there, the lowest few were relaxed in r²SCAN too. Last, eleven in PBEsol began from the best structure of a nearby charge. That stage, with its finds carried to nearby charges, lowered the first supercell's own state by 0.09 eV at −1. Since the first supercell's size can decide between close structures, two more of them, at a charge of −1, were relaxed in r²SCAN in a larger one too. For the charge −1 such a structure lies 0.17 eV (8% of HSE06's gap) below the earlier choice there, and 0.07 eV below it in the first supercell. It takes that one's place in both cells. A structure that was replaced didn't go on to the hybrids, in which it could be the lower.", "Only its likeliest places and some random ones were calculated, so a lower one may have been missed.", "A guest that takes a host atom's site, and leaves that atom between the others, can count as this defect too, but the search often misses such forms. The values aren't compared with those of the two as separate defects, which may cost less.", "At a charge of −2 it has in effect taken one P's site in the first supercell, so the atom without a site is the host's.", "Only the nearest neighbours are listed, so longer bonds may be left out.", "Every value leaves out spin–orbit coupling, which in r²SCAN narrows the host's gap by 0.03 eV (1%).", "The host was relaxed with its symmetry kept. On a coarser k-mesh that both codes took, VASP's gap with the supercell's PAW files differs from our DFT code's in HSE06 by +0.000 eV (+0.0%), and in DD-RSH-CAM by +0.011 eV (+0.5%).", "DD-RSH-CAM's share of exact exchange comes from the electronic permittivity in r²SCAN, and wasn't made self-consistent. Fitted to the screening in the random-phase approximation on r²SCAN's bands, its inverse range is 1.25 Å⁻¹.", "The search can still miss a lower structure. In 91 settled defects of a random sample, twelve further random starting structures at each charge that they held lowered the least energy at some Fermi level by over 0.1 eV in 11, in r²SCAN's first supercell. The median of those falls was 0.4 eV (17% of the gap), and the largest 1.9 eV. Counting unstable charges too, 27 of 424 states fell by over 0.1 eV. This record's values include no such further random structures.", "At a charge of −1, the stage with random starts replaced the search's earlier state, for a gain of under 0.5 eV. That earlier state may not have gone on to any larger supercell or hybrid, where it could be the lower. ", "To scale any error here, 0.1 eV is 4.4% of this crystal's gap in HSE06. The tests and other runs of ours that the methods' notes cite mostly used earlier builds of the programs."], "on r²SCAN": ["Aligned by the mean electrostatic potential, HSE06's valence-band top lies 0.25 eV below r²SCAN's, and its conduction-band bottom 0.16 eV above r²SCAN's, whose gap is 1.85 eV with the supercell's settings. Unless it is said below, a deep level stays put while those edges move, so its depth changes by that edge's shift.", "With r²SCAN, VASP also relaxed the states that are stable or nearly so in a larger supercell, of 128 atoms whose images lie 15.4 Å apart, and corrected them likewise. That changed their energies by −0.10 eV at +2, +0.03 eV at +1, −0.09 eV at 0, −0.06 eV at −1 and −0.07 eV at −2. The results include those changes, while the structures and the relaxation that follows a capture are the first cell's. Any other charge takes the change of the nearest one that was repeated, or of that one's earlier structure where the larger cell chose another. Counting from the valence-band top, and with the structures that the larger cell chose, the first cell alone gave (+1/0) at 1.07 eV; (0/−1) at 1.43 eV; (−1/−2) at 2.22 eV. A still larger cell might move (+1/0) by up to as much again, either way.", "At a charge of +1, with one unpaired electron and 59% of the atoms' spin on one C, it has 2 P at 1.75 Å and 1 Ga at 1.91 Å, and one Ga atom has moved 0.9 Å away from it. At a charge of 0, with two unpaired electrons and 63% of the atoms' spin on one C and one P, it has 1 P at 1.69 Å and 2 Ga at 1.94 to 2.00 Å, and one P atom has moved 0.9 Å away from it. At a charge of −1, with one unpaired electron and 65% of the atoms' spin on one C, it has 1 P at 1.75 Å and 2 Ga at 1.91 to 1.96 Å, and one P atom has moved 1.0 Å away from it. At a charge of −2, it has 1 P at 1.79 Å and 3 Ga at 2.00 to 2.03 Å, and one P atom has moved 1.6 Å away from it.", "At a charge of +1 the defect can capture an electron from the conduction-band bottom, which frees 1.32 eV. The atoms then rearrange, by 10.6 amu^½ Å in mass-weighted distance, and give 0.79 eV to phonons, so the emission peaks at 0.53 eV. Of that relaxation, 0.03 eV is the correction for the cell's size, mostly for the ions' polarisation beyond it. The motion and its forces are only those within the cell. An atom moves by 1.5 Å or more, even to the nearest copy of the final structure. Any error in HSE06's gap passes into these energies. So this capture's relaxation probably includes a step from one well to another, which one pair of parabolas doesn't describe, and no phonon energy, Huang–Rhys factor, barrier or width is given. In our tests of an earlier version of this method in GaN, emission peaks were 0.15 to 0.9 eV too low, or 4 to 26% of its gap.", "The spin isn't settled, since in the first supercell, with no unpaired electrons the charge of 0 lies only about 0.02 eV higher than with two. That near the conduction-band bottom, and at so high a charge, (−1/−2) may not lie in the gap at all, given the error of the correction for the cell's size.", "With the Fermi level at the valence-band top, the formation energy is 5.24 eV at a charge of +4 and 5.08 eV at +3. By these runs those charges are never stable, and in a larger cell the defect may not keep them.", "The level (−1/−2) lies inside r²SCAN's own conduction band, and would leave the gap if it moved with that edge to HSE06's.", "The chemical potentials rest on energies at 0 K in r²SCAN, by our DFT code, of the elements, the host and any competing phases, each relaxed within its symmetry and searched for lower magnetic states in small cells. Those phases were picked from lists of known and predicted crystals by earlier calculations and learned potentials' estimates, so one may have been missed. Unmeasured cells that seem to be only the host with a little of the guest weren't counted."], "on HSE06": ["Our DFT code then relaxed the perfect cell and eight of the defect's structures in HSE06, on the same lattice. The perfect cell's atoms hardly moved. The valence-band top is the perfect cell's highest level, moved by HSE06's step from its k-point to the true top, and the gap of 2.3 eV is HSE06's by our DFT code.", "At each structure's end our DFT code searched for a lower electronic state, with the net spin free. The atoms were held in that search, so it can miss a state that is lower only once they have moved. For the states that count it found none more than 0.03 eV lower.", "With r²SCAN, VASP also relaxed the states that are stable or nearly so in a larger supercell, of 128 atoms whose images lie 15.4 Å apart, and corrected them likewise. That changed their energies by −0.10 eV at +2, +0.03 eV at +1, −0.09 eV at 0, −0.06 eV at −1 and −0.07 eV at −2. HSE06 wasn't run in that cell, and its energies at those charges are given the same changes. A still larger cell might move a level by up to as much again, either way. Any other charge takes the change of the nearest one that was repeated, or of that one's earlier structure where the larger cell chose another.", "As the Fermi level rises through the gap, the defect's charge goes from +1 to 0, then −1, then −2. (+1/0) lies 0.96 eV above the valence-band top and 1.30 eV below the conduction-band bottom. (0/−1) lies 1.51 eV above the valence-band top and 0.75 eV below the conduction-band bottom. (−1/−2) lies 2.03 eV above the valence-band top and 0.23 eV below the conduction-band bottom.", "Counting from the valence-band top, the study from r²SCAN's energies, in the same gap, has (+1/0) at 0.94 eV; (0/−1) at 1.47 eV; (−1/−2) at 2.21 eV.", "At a charge of +1, with one unpaired electron and 48% of the atoms' spin on one C, it has 2 P at 1.75 Å and 1 Ga at 1.91 Å, and one Ga atom has moved 0.9 Å away from it. At a charge of 0, it has 2 P at 1.75 Å and 1 Ga at 1.90 Å, and one Ga atom has moved 0.7 Å away from it. At a charge of −1, with one unpaired electron and 53% of the atoms' spin on one C, it has 1 P at 1.74 Å and 2 Ga at 1.91 to 1.95 Å, and one P atom has moved 1.0 Å away from it. At a charge of −2, it has 1 P at 1.79 Å and 3 Ga at 1.99 to 2.02 Å, and one P atom has moved 1.6 Å away from it.", "The defect's own relaxation in HSE06 gained 0.02 eV at +4, 0.05 eV at +3, 0.01 eV at +2, 0.01 eV at +1, 0.02 eV at 0, 0.02 eV at −1 and 0.02 eV at −2.", "At a charge of +1 the defect can capture an electron from the conduction-band bottom, which frees 1.30 eV. The atoms then move, by 3.2 amu^½ Å in mass-weighted distance, and give 0.17 eV to phonons, so the emission peaks at 1.13 eV. Of that relaxation, 0.04 eV is the correction for the cell's size, mostly for the ions' polarisation beyond it. The motion and its forces are only those within the cell. By the forces that set off that motion, the phonons' mean energy is 42 meV. That makes the band 0.20 eV wide at half its height in the cold, and 0.24 eV at 300 K. The two states' parabolas cross 1.9 eV up, which is the classical barrier to capture without light. Any error in HSE06's gap passes into these energies. Stiff modes rule the phonons' mean energy, and far softer ones the atoms' motion, so that Huang–Rhys factor can't be trusted. This hybrid's light, as it's calculated here, wasn't checked against measurement.", "That near the conduction-band bottom, and at so high a charge, (−1/−2) may not lie in the gap at all, given the error of the correction for the cell's size."], "on DD-RSH-CAM": ["Our DFT code then relaxed the perfect cell and eight of the defect's structures in DD-RSH-CAM, on the same lattice. The perfect cell's atoms hardly moved. The valence-band top is the perfect cell's highest level, moved by DD-RSH-CAM's step from its k-point to the true top, and the gap of 2.3 eV is DD-RSH-CAM's by our DFT code. DD-RSH-CAM's share of exact exchange falls from 100% at short range to 11% at long range, which is the inverse of the crystal's electronic permittivity, and is half way between at 0.4 Å.", "At each structure's end our DFT code searched for a lower electronic state, with the net spin free. The atoms were held in that search, so it can miss a state that is lower only once they have moved. For the states that count it found none more than 0.03 eV lower.", "With r²SCAN, VASP also relaxed the states that are stable or nearly so in a larger supercell, of 128 atoms whose images lie 15.4 Å apart, and corrected them likewise. That changed their energies by −0.10 eV at +2, +0.03 eV at +1, −0.09 eV at 0, −0.06 eV at −1 and −0.07 eV at −2. DD-RSH-CAM wasn't run in that cell, and its energies at those charges are given the same changes. A still larger cell might move a level by up to as much again, either way. Any other charge takes the change of the nearest one that was repeated, or of that one's earlier structure where the larger cell chose another.", "As the Fermi level rises through the gap, the defect's charge goes from +1 to 0, then −1, then −2. (+1/0) lies 1.03 eV above the valence-band top and 1.28 eV below the conduction-band bottom. (0/−1) lies 1.59 eV above the valence-band top and 0.72 eV below the conduction-band bottom. (−1/−2) lies 1.94 eV above the valence-band top and 0.37 eV below the conduction-band bottom.", "Counting from the valence-band top, the study from r²SCAN's energies, in HSE06's gap of 2.3 eV, has (+1/0) at 0.94 eV; (0/−1) at 1.47 eV; (−1/−2) at 2.21 eV. That puts (+1/0) 1.32 eV, (0/−1) 0.79 eV and (−1/−2) 0.05 eV below HSE06's conduction-band bottom.", "At a charge of +1, with one unpaired electron and 48% of the atoms' spin on one C, it has 2 P at 1.75 Å and 1 Ga at 1.91 Å, and one Ga atom has moved 0.9 Å away from it. At a charge of 0, it has 2 P at 1.75 Å and 1 Ga at 1.90 Å, and one Ga atom has moved 0.7 Å away from it. At a charge of −1, with one unpaired electron and 53% of the atoms' spin on one C, it has 1 P at 1.74 Å and 2 Ga at 1.91 to 1.95 Å, and one P atom has moved 1.0 Å away from it. At a charge of −2, it has 1 P at 1.79 Å and 3 Ga at 1.99 to 2.02 Å, and one P atom has moved 1.6 Å away from it.", "The defect's own relaxation in DD-RSH-CAM gained 0.02 eV at +4, 0.03 eV at +3, 0.01 eV at +2, 0.01 eV at +1, 0.01 eV at 0, 0.03 eV at −1 and 0.02 eV at −2.", "At a charge of +1 the defect can capture an electron from the conduction-band bottom, which frees 1.28 eV. The atoms then move, by 3.3 amu^½ Å in mass-weighted distance, and give 0.21 eV to phonons, so the emission peaks at 1.07 eV. Of that relaxation, 0.04 eV is the correction for the cell's size, mostly for the ions' polarisation beyond it. The motion and its forces are only those within the cell. By the forces that set off that motion, the phonons' mean energy is 37 meV, and so the Huang–Rhys factor is 5.7. That makes the band 0.21 eV wide at half its height in the cold, and 0.26 eV at 300 K. The two states' parabolas cross 1.4 eV up, which is the classical barrier to capture without light. Any error in DD-RSH-CAM's gap passes into these energies. Stiff modes rule the phonons' mean energy, so the Huang–Rhys factor is a lower bound. This hybrid's light, as it's calculated here, wasn't checked against measurement."]}, "run_times": ["HSE06 single point, with a search for lower states, in our DFT code (54 atoms): 11 s on one H100.", "HSE06 relaxation, with a search for lower states, in our DFT code (54 atoms): 16 s on one H100.", "HSE06 band edges of the host in our DFT code (2 atoms): 7 s on 16 vCPUs (AMD EPYC).", "HSE06 relaxation, with a search for lower states, in our DFT code, 8 runs (55 atoms): 191 to 2,333 s each on 8 vCPUs (AMD EPYC, Intel Xeon).", "DD-RSH-CAM single point, with a search for lower states, in our DFT code (54 atoms): 19 s on one H200.", "DD-RSH-CAM relaxation, with a search for lower states, in our DFT code (54 atoms): 13 s on one H100.", "DD-RSH-CAM band edges of the host in our DFT code (2 atoms): 9 s on 16 vCPUs (AMD EPYC).", "DD-RSH-CAM relaxation, with a search for lower states, in our DFT code, 8 runs (55 atoms): 328 to 1,499 s each on 8 vCPUs (AMD EPYC, Intel Xeon).", "HSE06 single point, with a search for lower states, in our DFT code (55 atoms): 249 s on 8 vCPUs (Intel Xeon).", "DD-RSH-CAM single point, with a search for lower states, in our DFT code (55 atoms): 281 s on 8 vCPUs (Intel Xeon).", "HSE06 single point of a reference in our DFT code (4 atoms): 16 s on 8 vCPUs (AMD EPYC).", "r²SCAN single point, with a search for lower states, in our DFT code, 5 runs (54 to 55 atoms): 23 to 129 s each on 8 vCPUs (AMD EPYC, Intel Xeon).", "r²SCAN single point of a reference in our DFT code (4 atoms): 4 s on 8 vCPUs (AMD EPYC).", "G₀W₀ of the host in our DFT code (2 atoms): 15 s on 16 vCPUs (AMD EPYC).", "G₀W₀ of a doped supercell in our DFT code (55 atoms): 82 s on 16 vCPUs (Intel Xeon)."]}